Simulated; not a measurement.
{"formula": "BaNiS2", "space_group": "Cmcm", "property": "effective masses", "method": {"name": "r²SCAN without spin–orbit coupling or phonons, as the bare bands' conductivity masses, averaged over each edge's carriers at 300 K", "program": "The DFT code and BoltzTraP2 26.3.1", "known_error": "We have no test on the edges of a gap that may lie between d levels, whose masses depend strongly on the functional."}, "notes": ["A carrier's mass is the harmonic mean over directions.", "The distance to the next band is the least at one k-point, among the states within 0.1 eV of the edge.", "Values are capped at 50 mₑ. A heavier mass is only rough, and the interpolation's noise can make it far too light."], "caution": "Some of these results are doubtful; see the notes after them.", "structure": {"cell": {"a": 6.734, "b": 10.799, "c": 5.276}, "sites": [["Ba", "4c", 0, 0.3482, 0.25], ["Ni", "4a", 0, 0, 0], ["S", "8g", 0.2236, 0.0897, 0.25]], "relaxed_in": "r²SCAN", "starting_structure": "a calculated one from the Alexandria database"}, "values": {"electron_mass_mₑ": 0.68, "electron_masses_by_direction_mₑ": {"along c": 0.48, "along a": 0.69, "along b": 1.2}, "electron_density_of_states_mass_mₑ": 0.7, "effective_density_of_conduction_states_at_300_K_per_cm3": 1.5e+19, "conduction_bottom_at": "Γ", "distance_to_the_next_conduction_band_eV": 1.29, "hole_mass_mₑ": 2.9, "hole_masses_by_direction_mₑ": {"along c": 1.1, "along a": 5.9, "along b": "over 50"}, "hole_density_of_states_mass_mₑ": 4.9, "effective_density_of_valence_states_at_300_K_per_cm3": 2.7e+20, "valence_top_at": "Γ", "distance_to_the_next_valence_band_eV": 0.37}, "ground_state": {"method": "r²SCAN", "program": "dft", "energy_above_hull_meV_per_atom": 23, "magnetic_order": "none"}, "notes_on_the_results": {"notes": ["Holes, whose edge lies at Γ: 1.15 mₑ along c, 5.92 along a and 69 along b, with a harmonic mean of 2.86. Their density-of-states mass, with all bands and valleys, is 4.86 mₑ. At the edge's own wavevector, the next band lies 0.46 eV lower. Among the states within 0.1 eV of the edge, that vertical distance falls to about 0.37 eV.", "The gap of these bands, 0.15 eV, is well under HSE06's with spin–orbit coupling, 1.65, but HSE06 can overstate the gaps of such compounds, so either may be the nearer.", "The remaining notes are on the crystal's structure and ground state.", "In r²SCAN, a gap as narrow as this crystal's is often half the real one, or less."]}, "run_times": {"this_property": ["r²SCAN single point with band energies (8 atoms, 120 k-points, bands at 58 k-points): 16 s on 4 vCPUs (Intel Xeon).", "r²SCAN single point with band energies, 4 runs (8 atoms, 120 k-points): from 8 s (bands at 252 k-points) to 11 s (bands at 228 k-points) on 16 vCPUs (AMD EPYC), summing to 39 s.", "BoltzTraP2, band interpolation and Boltzmann transport (8 atoms, 3 bands, 510 irreducible k-points): 6 s on 4 vCPUs (AMD EPYC).", "Together these used 12 vCPU-minutes."]}}